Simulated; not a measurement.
{"formula": "Sr11(CN2)2N6", "space_group": "P4_2/mnm", "property": "elastic stiffness", "method": {"name": "r²SCAN, from the stresses under strains of about 1% with the atoms relaxed, at 0 K", "program": "dft", "known_error": "In our tests of r²SCAN on semiconductors and insulators without moments, the bulk modulus was typically 6% from the measured one (167 crystals), and the shear modulus 4%, mostly too high (57)."}, "notes": ["The constants are the independent ones, in Voigt's notation, with x along a and y in the plane of a and b.", "The first three moduli are a polycrystal's, as Hill's means of Reuss's and Voigt's bounds, and they give the sound speeds and the Debye temperature. The hydrostatic bulk modulus is a single crystal's, in the limit of zero pressure. The minimum conductivity is Cahill's estimate of what vibrations alone would carry in the same solid fully disordered, at high temperature, and isn't the crystal's.", "An elastically stable crystal can still have unstable vibrations."], "structure": {"cell": {"a": 15.372, "c": 3.868}, "sites": [["Sr", "2a", 0, 0, 0], ["Sr", "4f", 0.1705, 0.1705, 0], ["Sr", "8i", 0.1185, 0.6118, 0], ["Sr", "8i", 0.2948, 0.4795, 0], ["C", "4g", 0.1813, 0.8187, 0], ["N", "4g", 0.1244, 0.8756, 0], ["N", "4g", 0.2379, 0.7621, 0], ["N", "4g", 0.4087, 0.5913, 0], ["N", "8i", 0.0328, 0.31, 0]], "relaxed_in": "r²SCAN", "starting_structure": "a calculated one from the Materials Project"}, "values": {"bulk_modulus_GPa": 60.0, "shear_modulus_GPa": 23.5, "young_modulus_GPa": 62.4, "poisson_ratio": 0.33, "elastically_stable": true, "elastic_constants_GPa": {"C11": 82.8, "C12": 52.9, "C13": 38.2, "C33": 117, "C44": 19.4, "C66": 34.9}, "density_g_per_cm3": 4.1, "hydrostatic_bulk_modulus_GPa": 59.8, "bulk_modulus_bounds_GPa": [59.8, 60.1], "shear_modulus_bounds_GPa": [22.1, 25.0], "universal_anisotropy_index": 0.66, "bulk_over_shear_modulus": 2.55, "young_moduli_along_x_y_z_GPa": [47.1, 47.1, 95.6], "linear_compressibilities_along_x_y_z_per_TPa": [6.08, 6.08, 4.57], "longitudinal_sound_speed_km_per_s": 4.72, "transverse_sound_speed_km_per_s": 2.4, "mean_sound_speed_km_per_s": 2.69, "debye_temperature_K": 295, "minimum_lattice_thermal_conductivity_W_per_m_K": 0.72}, "ground_state": {"method": "r²SCAN", "program": "dft", "energy_above_hull_meV_per_atom": 0, "magnetic_order": "none"}, "notes_on_the_results": {"notes": ["The remaining notes are on the crystal's structure and ground state.", "At its size, the gap in r²SCAN is typically 20 to 40% too narrow, by our tests, and can be under half the real one."]}, "run_times": {"this_property": ["r²SCAN relaxation in a fixed cell for the elastic constants, 5 runs (46 atoms, 56 k-points): from 26 s (3 steps) to 92 s (5 steps) on 16 vCPUs, summing to 5.8 min.", "r²SCAN single point for the elastic constants (46 atoms, 56 k-points): 57 s on 16 vCPUs (Intel Xeon).", "Together these used 1.8 vCPU-hours."]}}